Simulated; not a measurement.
{"formula": "MgZr3N", "space_group": "Pm-3m", "property": "electric field gradients and quadrupole couplings", "method": {"name": "r²SCAN", "program": "dft", "known_error": "In our tests on 74 crystals, 83 quadrupole couplings of various elements lay typically 10% from the measured ones, and within 25% four times in five, though small ones can be far off."}, "notes": ["The gradients are for atoms at rest. Vzz is the tensor's principal value of largest size. A coupling is the size of eQVzz/h, for the isotope's tabulated quadrupole moment Q (Stone, IAEA, INDC(NDS)-0833, 2021)."], "structure": {"cell": {"a": 4.518}, "sites": [["Mg", "1a", 0, 0, 0], ["Zr", "3c", 0, 0.5, 0.5], ["N", "1b", 0.5, 0.5, 0.5]], "relaxed_in": "r²SCAN", "starting_structure": "a calculated one, made by putting other elements into a structure from the Materials Project or the Crystallography Open Database and relaxing it with the learned potential PET-OMat"}, "values": {"sites": {"Mg": {"Vzz_1e21_V_per_m2": 0.0}, "Zr": {"Vzz_1e21_V_per_m2": -14.4, "asymmetry": 0.0, "Vzz_axis": "along ⟨100⟩ (towards a neighbouring N)", "isotope": "91Zr", "quadrupole_coupling_size_MHz": 61.3, "highest_NQR_line_MHz": 18.4}, "N": {"Vzz_1e21_V_per_m2": 0.0}}}, "ground_state": {"method": "r²SCAN", "program": "dft", "energy_above_hull_meV_per_atom": 34, "magnetic_order": "none"}, "notes_on_the_results": {"notes": ["Among the atoms of Zr, Vzz lies along 3 different directions."]}, "run_times": {"this_property": ["r²SCAN single point with electric field gradients, 2 runs (5 atoms): 8 s (2,048 k-points) and 13 s (4,394 k-points) on 4 vCPUs (AMD EPYC)."]}}